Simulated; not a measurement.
{"formula": "FeP2", "space_group": "Pnnm", "property": "point defect", "of": {"defect": "Fe vacancy"}, "method": {"name": "r²SCAN supercell at one k-point, searched from several starting structures in PBEsol, corrected for its size, and set against HSE06's band edges", "program": "VASP 6.6.1, with our DFT code for the band edges and the permittivity, and pydefect 0.10.1 for the correction"}, "notes": ["Charges from +2 to −2 were calculated, in a supercell of 72 atoms whose images lie 9.9 Å apart. There, at one mean-value k-point, away from Γ, VASP relaxed 13 defect structures with PBEsol, and then, with r²SCAN, the best at each charge that the defect held. A relaxation stops, often at its first step in the second functional, once it is predicted to gain under 4 meV more in the first or 8 meV in the second, and that gain is counted. One that runs out of steps may have up to 50 meV left. The size correction (after Kumagai and Oba) uses a static permittivity of 27 to 37 by axis.", "This method has missed carriers that trap themselves on low-spin Co in its oxides, so it may miss one on Fe here, and a level near a band edge may in truth be deeper."], "caution": "Some of these results are doubtful; see the notes after them.", "structure": {"cell": {"a": 4.928, "b": 5.633, "c": 2.718}, "sites": [["Fe", "2a", 0, 0, 0], ["P", "4g", 0.1713, 0.3692, 0]], "relaxed_in": "r²SCAN", "starting_structure": "a calculated one from the Materials Project"}, "values": {"host_band_gap_eV": 1.57, "stable_charges": [2, 1, 0], "further_charges_may_be_stable": true, "transition_levels": [{"charges": "+2/+1", "above_valence_band_eV": 0.5, "below_conduction_band_eV": 1.07}, {"charges": "+1/0", "above_valence_band_eV": 0.67, "below_conduction_band_eV": 0.9}], "formation_energy_with_fermi_level_at_valence_band_top_eV": {"+2": 1.4, "+1": 1.9, "0": 2.57}, "formation_energy_with_fermi_level_in_mid_gap_eV": 2.57, "growth_for_these_energies": {"favours_the_defect": "most", "chemical_potentials_from_elements_at_0_K_eV": {"Fe": -0.83}, "in_equilibrium_with": ["solid FeP₄ from the Materials Project"]}, "opposite_growth": {"chemical_potentials_from_elements_at_0_K_eV": {"Fe": -0.5}, "in_equilibrium_with": ["solid FeP from the Materials Project"], "adds_to_formation_energy_eV": 0.33}, "unpaired_electrons": {"+2": 0, "+1": 1, "0": 0}, "capture_of_a_carrier": {"charge_before": 1, "captures": "electron", "zero_phonon_line_eV": 0.9, "relaxation_energy_eV": 0.17, "mean_phonon_energy_meV": 46, "huang_rhys_factor": 3.8, "classical_barrier_to_nonradiative_capture_eV": 0.76, "emission_peak_if_radiative_eV": 0.73, "emission_width_at_300_K_eV": 0.25}}, "ground_state": {"method": "r²SCAN", "program": "our DFT code", "energy_above_hull_meV_per_atom": 0, "magnetic_order": "none"}, "notes_on_the_results": {"notes": ["Aligned by the mean electrostatic potential, HSE06's valence-band top lies 0.52 eV below r²SCAN's, and its conduction-band bottom 0.40 eV above r²SCAN's, whose gap is 0.65 eV with the supercell's settings. Unless it is said below, a deep level stays put while those edges move, so its depth changes by that edge's shift.", "It isn't clear whether one of its orbitals shifts with a band edge from r²SCAN to HSE06, which leaves its acceptor level (between 1.26 and 1.57 eV above the valence-band top) unsettled.", "At a charge of 0, its 6 nearest P (at first 2.24 Å away) move by up to 0.1 Å outwards and 0.1 Å inwards, and its 2 nearest Fe (at first 2.72 Å away) move by under 0.05 Å on average. At a charge of −1, with one unpaired electron, its 6 nearest P (at first 2.24 Å away) move by up to 0.1 Å outwards and 0.1 Å inwards, and its 2 nearest Fe (at first 2.72 Å away) move by under 0.05 Å on average. At a charge of +1, with one unpaired electron and 42% of the atoms' spin on one Fe, its 6 nearest P (at first 2.24 Å away) move by up to 0.2 Å outwards and 0.1 Å inwards, and its 2 nearest Fe (at first 2.72 Å away) move by under 0.05 Å on average. At a charge of +2, its 6 nearest P (at first 2.24 Å away) move by up to 0.5 Å outwards and 0.1 Å inwards, and its 2 nearest Fe (at first 2.72 Å away) move by under 0.05 Å on average.", "At a charge of +1 the defect can capture an electron from the conduction-band bottom, which frees 0.90 eV. The atoms then move, by 1.1 amu^½ Å in mass-weighted distance, and give 0.17 eV to phonons, so the emission peaks at 0.73 eV. Of that relaxation, 0.03 eV is the correction for the cell's size, mostly for the ions' polarisation beyond it. The motion and its forces are only those within the cell. By the forces that set off that motion, the phonons' mean energy is 46 meV, and so the Huang–Rhys factor is 3.8. That makes the band 0.21 eV wide at half its height in the cold, and 0.25 eV at 300 K. The two states' parabolas cross 0.76 eV up, which is the classical barrier to capture without light. Any error in HSE06's gap passes into these energies. Stiff modes rule the phonons' mean energy, so the Huang–Rhys factor is a lower bound. In our tests in GaN, this method's emission peaks were 0.15 to 0.9 eV too low.", "The energy at a charge of −1 turns on whether one of its orbitals shifts with a band edge from r²SCAN to HSE06, so neither that nor its levels are settled. Two or more of the vacancy's holes can bond the anions around it in many ways, and the search began from few of those. In our tests on cations' vacancies a wider one lowered some states by over 1 eV, and changed the stable charges of 25 of 38, mostly by adding a positive one low in the gap. So at the charges that hold that many holes the energy may be too high, and a stable charge or a level may be missing or wrong. Whether a charge more negative than 0 is stable isn't known, since that turns on an energy that this method can't give.", "These numbers aren't settled, and are only for information. With the Fermi level at the valence-band top, the formation energy came out at 3.83 eV at a charge of −1 and 6.18 eV at −2. Counted from the valence-band top, the runs put the level (0/−1) at 1.26 eV.", "The level (+2/+1) lies inside r²SCAN's own valence band, and would leave the gap if it moved with that edge to HSE06's. The charge +1 is stable by only 0.08 eV, which is within this method's error, so it may not be stable at all. HSE06 may make the gap of a non-magnetic compound of Fe far too wide, as it does pyrite's by over 1 eV, so levels may lie nearer one edge or both than is given. The edges' error also passes into the formation energies of charged states, and of those with a shallow or localised carrier.", "The remaining notes are on the crystal's structure and ground state.", "At its size, the gap in r²SCAN is typically 20 to 40% too narrow, by our tests, and can be under half the real one."], "on_the_method": {"known_error": "This sort of defect wasn't checked systematically, but donors' levels deeper than 0.1 eV were 0.4 eV from measured ones on average, and anion vacancies' 0.6 eV; formation energies were 0.5 eV off for Schottky and Frenkel pairs, nearly all in halides, and a like calculation of neutral oxygen vacancies was 0.8 eV off."}}, "run_times": {"this_property": ["Our DFT code, r²SCAN single point (6 atoms, 108 k-points): 5 s on 4 vCPUs (AMD EPYC).", "Our DFT code, HSE06 single point with band energies (6 atoms, 250 k-points, bands at 5 k-points): 66 s on 16 vCPUs (AMD EPYC).", "Our DFT code, r²SCAN single point with band energies (6 atoms, 270 k-points, bands at 4 k-points): 5 s on 4 vCPUs (AMD EPYC).", "Our DFT code, r²SCAN DFPT Γ-point phonons, permittivity and Born charges with their ground state (6 atoms, 320 k-points, further k-points of its own for the field's response): 24 s on 16 vCPUs (AMD EPYC).", "pydefect, finite-size charge corrections, 16 runs: 2 to 4 s each on 4 vCPUs (AMD EPYC), summing to 47 s.", "Its runs, timed or not, include those on the perfect crystal, and any on an element, but not those behind its hull of competing phases."]}}